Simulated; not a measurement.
{"formula": "Rb5NdO4", "space_group": "Pmmn", "property": "band gap", "method": {"name": "HSE06, without phonons or spin–orbit coupling", "program": "our DFT code", "known_error": "In our tests on six semiconductors with 4f electrons in the core, HSE06's gap was narrower than the measured one, mostly an edge of absorption, by 0.35 eV on average and by up to 0.6."}, "notes": ["Real 4f levels can lie within the gap, and absorb light below it.", "The remaining notes are on the crystal's structure and ground state.", "Nd is calculated as trivalent, with its 4f electrons held in the core, so their moment and levels are left out. Its PAW file is pslibrary's, regenerated with an added f projector that was set by agreement with VASP."], "structure": {"origin_choice": 2, "cell": {"a": 8.597, "b": 9.019, "c": 6.567}, "sites": [["Rb", "2a", 0.25, 0.25, 0.1751], ["Rb", "8g", 0.0136, 0.5606, 0.2587], ["Nd", "2b", 0.25, 0.75, 0.7846], ["O", "4e", 0.25, 0.5379, 0.9698], ["O", "4f", 0.527, 0.25, 0.3959]], "relaxed_in": "r²SCAN+rVV10", "starting_structure": "a calculated one from the Alexandria database"}, "values": {"band_gap_eV": 2.97, "gap_type": "direct", "valence_top_at": "Γ", "conduction_bottom_at": "Γ", "least_direct_gap_eV": 2.97}, "ground_state": {"method": "r²SCAN+rVV10", "program": "our DFT code", "energy_above_hull_meV_per_atom": 28, "band_gap_eV": 1.94, "magnetic_order_without_4f_moments": "none"}, "run_times": {"this_property": ["Our DFT code, HSE06 single point with band energies (20 atoms, 24 k-points, bands at 4 k-points): 2.1 min on 32 vCPUs (Intel Xeon)."]}}